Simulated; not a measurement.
{"material": "amorphous In₃₇Ga₃₅Sn₂₈ oxide", "family": "amorphous oxide semiconductors", "design": {"base": "In", "second": "Ga", "second_percent": 35, "third": "Sn", "third_percent": 28, "fourth": null, "fourth_percent": 0}, "nominal_atomic_percent": {"Ga": 13.26, "In": 14.02, "O": 62.12, "Sn": 10.61}, "method": "One cell of this glass, which learned potentials quenched from the melt and DFT then relaxed. One cell's values scatter about the glass's. Springs kept the hot anions from pairing. So fast a quench leaves more disorder than a real glass has, and the composition may really crystallise or unmix. VASP then calculated the cells in r²SCAN+rVV10 at one k-point, without spin. A cell counts as relaxed if no force is over 0.15 eV/Å. A learned potential proposes how the ions follow a strain or a field, and directions in which it slides are pinned. That can leave one cell's modulus a fifth too high. The moduli are Voigt's averages, an upper bound. Neighbours are counted within 1.32 times the cation's usual distance to its three nearest anions, and their means are over the cations. The mean bond length averages each kind of bond's median. The formation energy is from the elements' crystals and molecules, whose runs had their own cutoff and k-meshes, with no correction. The electrons' responses are plain r²SCAN's. ε∞ is from our DFT code, by perturbation theory on a 3×3×3 mesh, with the cells as VASP had relaxed them. The ions' part of κ is VASP's, with Born charges from a finite field at one k-point. The spectrum is VASP's, of independent electrons on a 3×3×3 mesh, with the empty bands raised by HSE06's shift. Tauc's line is fitted where α is 30,000 to 200,000 per cm, and no gap is given where it ends well below the cells' lowest transitions. The index is at 633 nm, from our DFT code's ε∞, with that spectrum's dispersion.", "check_against_measurements": {"summary": "Against measurements on dense films and bulk glasses of oxides and oxynitrides, this method's mean error, and its root-mean-square error in a change, were: density 1% low and 5% (45 cases); Young's modulus 18% low and 21% (29 cases); index 1% high and 3% (34 cases); dielectric constant κ 3% low and 37% (76 cases); Tauc gap 13% low and 23% (31 cases, and 1 with no value). Over amorphous materials of all sorts, they were 1% high and 2% for 50 bond lengths, and 1% high and 13% for 53 coordination numbers. No formation energy or thermal conductivity was compared. Those cases had ε∞ from VASP's finite field at one k-point, so the index and κ with our DFT code's ε∞ haven't been compared with measurements.", "properties": {"density": {"bar": "met", "least_change_taken_as_resolved": "12%"}, "Young's modulus": {"bar": "missed, with an error in a change of 21% (23% among films), against a bar of 11% and 64% for predicting no change", "least_change_taken_as_resolved": "26%"}, "refractive index": {"bar": "missed, with an error in a change of 4.1% among films, against a bar of 3.5% and 19% for predicting no change", "least_change_taken_as_resolved": "7%"}, "dielectric constant κ": {"bar": "missed, with an error in a change of 37% (45% among films), against a bar of 15% and 90% for predicting no change", "least_change_taken_as_resolved": "57%"}, "mean bond length": {"bar": "missed, with an error in a change of 2.7% among films, against a bar of 2% and 22% for predicting no change", "least_change_taken_as_resolved": "4%"}, "mean coordination number": {"bar": "missed, with an error in a change of 13% (15% among films), against a bar of 10% and 69% for predicting no change", "least_change_taken_as_resolved": "17%"}}}, "atoms_in_the_cell": {"Ga": 14, "In": 14, "O": 64, "Sn": 11}, "density_g_per_cm3": 6.143, "youngs_modulus_gpa": 115.584, "mean_coordination": 5.256, "mean_bond_length_angstrom": 2.039, "formation_energy_ev_per_atom": -1.85, "static_dielectric_constant": 12.814, "refractive_index": 2.055, "bulk_modulus_gpa": 108.831, "shear_modulus_gpa": 43.683, "electronic_dielectric_constant": 4.033, "hse06_gap_between_levels_at_gamma_ev": 2.599, "failures": [], "structure_from_the_learned_potential": {"cubic_cell_side_angstrom": 11.018, "positions_angstrom": {"Ga": [[6.791, 5.821, 10.788], [2.294, 7.909, 8.739], [4.295, 4.446, 7.244], [7.267, 3.407, 8.185], [1.861, 11.005, 8.315], [7.4, 8.852, 8.826], [2.551, 0.256, 0.383], [2.57, 8.861, 2.269], [8.251, 0.715, 5.167], [0.352, 6.711, 10.905], [5.695, 1.11, 4.107], [10.542, 2.379, 8.415], [5.392, 1.121, 7.255], [4.942, 8.161, 7.048]], "In": [[3.405, 6.045, 4.645], [3.028, 2.538, 3.094], [1.121, 4.945, 8.156], [2.987, 2.847, 9.589], [8.917, 6.131, 8.414], [8.298, 8.207, 5.667], [10.461, 9.829, 0.972], [4.944, 8.715, 10.74], [7.755, 0.651, 9.889], [8.125, 4.262, 2.263], [3.378, 5.774, 0.873], [5.487, 8.114, 3.353], [10.722, 2.298, 0.385], [2.371, 2.299, 6.132]], "O": [[9.779, 7.917, 7.288], [9.095, 10.229, 5.81], [0.721, 0.382, 0.464], [7.691, 7.284, 9.697], [10.032, 7.79, 0.517], [7.448, 4.818, 9.301], [5.093, 6.609, 11.001], [1.391, 6.491, 4.356], [1.263, 5.649, 1.084], [8.764, 10.107, 8.722], [2.901, 0.717, 9.633], [5.337, 5.933, 3.921], [10.697, 5.778, 9.451], [0.918, 3.023, 2.037], [6.548, 1.768, 8.612], [3.221, 9.592, 0.69], [4.859, 10.41, 6.929], [2.077, 7.188, 10.384], [5.2, 10.238, 3.886], [10.942, 3.982, 4.367], [8.812, 10.949, 0.492], [0.072, 0.62, 8.051], [10.088, 7.883, 4.397], [10.589, 5.457, 6.677], [8.879, 9.298, 2.479], [0.734, 8.726, 2.259], [6.092, 3.917, 6.802], [3.538, 1.433, 1.362], [0.669, 9.227, 5.975], [2.876, 4.672, 2.924], [7.631, 6.188, 1.417], [7.431, 7.49, 3.958], [9.357, 2.593, 2.029], [9.009, 3.343, 7.499], [9.894, 5.606, 2.569], [5.272, 2.618, 3.028], [6.302, 9.941, 9.771], [1.778, 6.846, 7.312], [1.525, 1.779, 4.306], [2.311, 9.941, 3.799], [6.712, 3.952, 0.748], [3.986, 3.767, 0.158], [4.009, 2.393, 7.661], [6.396, 0.936, 0.631], [0.867, 3.055, 9.773], [3.188, 4.257, 5.766], [9.51, 2.037, 5.137], [6.793, 8.386, 7.121], [7.458, 0.671, 3.443], [0.737, 3.114, 7.176], [3.139, 4.73, 8.677], [1.094, 9.36, 8.691], [4.07, 8.345, 8.683], [3.625, 7.401, 2.481], [2.309, 0.207, 6.585], [7.844, 4.255, 4.378], [6.153, 8.999, 1.526], [9.336, 2.121, 9.822], [4.047, 8.277, 5.384], [3.989, 1.349, 4.878], [10.508, 0.141, 3.133], [6.608, 1.29, 5.79], [8.156, 5.953, 6.363], [4.961, 6.209, 6.669]], "Sn": [[0.253, 9.621, 4.045], [0.816, 5.04, 2.905], [0.321, 7.168, 5.947], [10.336, 9.872, 7.515], [10.742, 2.095, 3.497], [5.337, 2.55, 1.043], [6.484, 5.409, 5.432], [9.436, 4.094, 5.68], [7.378, 10.546, 1.816], [8.947, 7.347, 2.361], [3.659, 10.34, 5.279]]}}, "structure_relaxed_by_dft": {"cubic_cell_side_angstrom": 10.992, "positions_angstrom": {"Ga": [[6.766, 5.8, 10.768], [2.291, 7.884, 8.722], [4.283, 4.455, 7.228], [7.237, 3.393, 8.157], [1.875, 10.973, 8.298], [7.386, 8.845, 8.82], [2.545, 0.259, 0.393], [2.556, 8.819, 2.251], [8.248, 0.713, 5.164], [0.335, 6.696, 10.881], [5.705, 1.142, 4.098], [10.504, 2.375, 8.394], [5.368, 1.109, 7.248], [4.934, 8.184, 7.016]], "In": [[3.397, 6.041, 4.639], [3.025, 2.545, 3.092], [1.118, 4.933, 8.13], [2.983, 2.849, 9.571], [8.879, 6.134, 8.395], [8.288, 8.186, 5.661], [10.423, 9.804, 0.972], [4.932, 8.689, 10.709], [7.727, 0.652, 9.885], [8.093, 4.237, 2.266], [3.357, 5.761, 0.852], [5.478, 8.076, 3.335], [10.693, 2.299, 0.383], [2.345, 2.293, 6.115]], "O": [[9.774, 7.895, 7.284], [9.097, 10.199, 5.801], [0.712, 0.379, 0.465], [7.674, 7.282, 9.711], [9.979, 7.766, 0.524], [7.409, 4.821, 9.262], [5.065, 6.583, 10.948], [1.389, 6.505, 4.322], [1.243, 5.613, 1.07], [8.753, 10.1, 8.706], [2.908, 0.724, 9.617], [5.318, 5.881, 3.887], [10.66, 5.765, 9.42], [0.934, 3.005, 2.024], [6.504, 1.767, 8.62], [3.217, 9.565, 0.682], [4.855, 10.358, 6.885], [2.072, 7.174, 10.375], [5.21, 10.233, 3.84], [10.952, 3.961, 4.358], [8.777, 10.91, 0.506], [0.088, 0.629, 8.009], [10.059, 7.855, 4.387], [10.571, 5.445, 6.644], [8.831, 9.264, 2.509], [0.714, 8.684, 2.252], [6.07, 3.911, 6.765], [3.548, 1.421, 1.384], [0.688, 9.201, 5.961], [2.87, 4.663, 2.927], [7.572, 6.176, 1.447], [7.395, 7.428, 3.983], [9.34, 2.588, 2.028], [8.98, 3.318, 7.475], [9.863, 5.578, 2.573], [5.287, 2.657, 3.025], [6.26, 9.947, 9.733], [1.795, 6.826, 7.279], [1.526, 1.724, 4.29], [2.299, 9.916, 3.77], [6.715, 3.932, 0.716], [3.967, 3.765, 0.175], [3.984, 2.389, 7.643], [6.379, 0.932, 0.653], [0.865, 3.05, 9.744], [3.141, 4.263, 5.767], [9.52, 2.026, 5.135], [6.792, 8.374, 7.11], [7.468, 0.69, 3.438], [0.712, 3.119, 7.134], [3.137, 4.742, 8.676], [1.078, 9.333, 8.693], [4.061, 8.344, 8.662], [3.619, 7.36, 2.461], [2.319, 0.195, 6.56], [7.843, 4.233, 4.378], [6.14, 8.954, 1.512], [9.298, 2.116, 9.81], [4.044, 8.26, 5.326], [3.992, 1.365, 4.869], [10.471, 0.128, 3.116], [6.608, 1.29, 5.801], [8.144, 5.949, 6.353], [4.948, 6.217, 6.635]], "Sn": [[0.246, 9.591, 4.036], [0.818, 5.03, 2.897], [0.329, 7.149, 5.926], [10.325, 9.846, 7.507], [10.73, 2.078, 3.479], [5.328, 2.551, 1.041], [6.482, 5.412, 5.403], [9.442, 4.067, 5.667], [7.342, 10.512, 1.831], [8.913, 7.315, 2.369], [3.653, 10.326, 5.227]]}}, "run_times": ["r²SCAN response to a field in our DFT code, 4 runs (100 to 103 atoms): 28 to 32 s each on one H100."]}